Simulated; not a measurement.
{"material": "amorphous Sc₀.₇Al₀.₃O₁.₅ on SiGe₃", "family": "amorphous insulators on silicon, germanium and other cubic channels", "design": {"channel": "SiGe3", "host": "Sc", "guest": "Al", "share": 0.3, "nitrogen": 0}, "what": "one periodic stack of amorphous Sc₀.₇Al₀.₃O₁.₅ and SiGe₃(001), with two interfaces", "formula": "Al16Sc38Ge64O97Si24", "method": "A stack is periodic, with two abrupt interfaces on SiGe₃(001), and has no native oxide, interlayer, hydrogen or fixed charge. The insulator has just enough extra anions to take the electrons of the faces' cut bonds. The channel is an unstrained, ordered cell of eight atoms, and not a random alloy. The insulator was melted and quenched between the faces by the learned potential PET-MAD, with every mass set to 25 u, under restraints that keep the channel whole, its back bonds free of anions, the anions apart and the film unpolarised. Then r²SCAN relaxed it for up to about eight steps at one k-point, with the channel's inner planes held, and lined up the two sides by the potentials at their atoms. The insulator's edges are medians over 6 cells of the glass alone, which PET-MAD quenched and r²SCAN relaxed. They are from PBE0 with 1/ε∞ of exact exchange, in one snapshot of PET-MAD's zero-point and 300 K vibrations. The channel's edges are HSE06's at r²SCAN's lattice, with the valence edge raised as spin–orbit coupling raises r²SCAN's. The code is our DFT code, but for the channel's lattice and spin–orbit shift and the glass's ε∞, which are VASP's.", "check_against_measurements": {"summary": "This method failed its check, against internal photoemission from one group on 12 channels and photoemission from seven groups on silicon. Between channels, a change in the insulator's conduction edge over the channel's valence edge was 0.68 eV off (root mean square), where 0.5 was allowed and predicting no change gives 0.70. A change of insulator was 0.69 eV off for electrons, against 0.64, and 0.87 for holes, against 0.92. Without silica, both were about twice as far off as predicting no change. Against internal photoemission, the conduction edges of insulators other than silica lay 0.5 eV too low on silicon, on average, and 0.5 eV too high on germanium. Barriers for holes were 0.7 eV too high on average, and Al₂O₃'s and HfO₂'s on silicon 0.9 to 2.3 eV too high. Nine of the alloy channels weren't compared, SiGe among them. The channel's gap, which the barrier for electrons subtracts, is unchecked, as are the density, the permittivity and the bonds.", "properties": {}}, "caveats": ["The potential feels no long-range field, and it sets where the ions near the interface end up, and so the interface's dipole. Melting eight pairs again in r²SCAN moved their mean barriers by up to 0.7 eV, and the standard errors leave that out.", "A stack has a gap if r²SCAN gives it over 0.3 eV at its one k-point. The others are averaged in, and the mean is unsound if they are the majority.", "By our own rule, a cell is partly crystallised if its cations' strongest Bragg peak is over half a perfect crystal's. Glassy ones have 0.15 to 0.4 of it, and some lie between.", "The hybrid's gaps of these glasses can miss those of real films by about 2 eV either way. Silica's is 9.9 eV against a measured 8.9 (Afanas'ev and Stesmans, 2000)."], "this_stack": {"electron_barrier_ev": 2.58, "hole_barrier_ev": 2.9, "r2scan_gap_at_one_k_point_ev": 1.236}, "mean_of_all_stacks": {"electron_barrier_ev": 2.578, "hole_barrier_ev": 2.902, "percent_with_a_gap": 90.0}, "partly_crystallised": false, "strongest_bragg_peak_of_the_cations": 0.175, "mean_atom_of_the_channel_faces": {"bonds_to_insulator_anions": 2.0, "bonds_to_insulator_cations": 0.062, "bonds_along_the_face": 0.0, "share_with_under_four_bonds": 0.0}, "largest_force_left_ev_angstrom": 0.069, "quench_ps": 13.8, "structure_from_learned_potential": {"lattice_angstrom": [[11.229, 0.0, 0.0], [0.0, 11.229, 0.0], [0.0, 0.0, 32.315]], "sites_fractional": [["Ge", 0.0088, 0.0212, 0.4317], ["Ge", 0.2419, 0.2353, 0.4312], ["Ge", 0.0397, 0.5269, 0.4273], ["Ge", 0.2578, 0.7333, 0.4324], ["Ge", 0.526, 0.0234, 0.4379], ["Ge", 0.7396, 0.2349, 0.4283], ["Ge", 0.5542, 0.5127, 0.4364], ["Ge", 0.7633, 0.7339, 0.4363], ["Ge", 0.3835, 0.1208, 0.3905], ["Ge", 0.3929, 0.6129, 0.3924], ["Ge", 0.8765, 0.1241, 0.3856], ["Ge", 0.8839, 0.6259, 0.3871], ["Si", 0.1402, 0.3779, 0.3878], ["Si", 0.1322, 0.875, 0.3934], ["Si", 0.6382, 0.3796, 0.3869], ["Si", 0.6361, 0.8752, 0.396], ["Si", 0.2518, 0.9985, 0.3491], ["Si", 0.2595, 0.5022, 0.3473], ["Si", 0.7482, 0.9953, 0.3481], ["Si", 0.7572, 0.5019, 0.3459], ["Ge", 0.0051, 0.257, 0.347], ["Ge", 0.0076, 0.7586, 0.3475], ["Ge", 0.5031, 0.2547, 0.3479], ["Ge", 0.5072, 0.7547, 0.3506], ["Ge", 0.1264, 0.1236, 0.3041], ["Ge", 0.3736, 0.3764, 0.3041], ["Ge", 0.1264, 0.6236, 0.3041], ["Ge", 0.3736, 0.8764, 0.3041], ["Ge", 0.6264, 0.1236, 0.3041], ["Ge", 0.8736, 0.3764, 0.3041], ["Ge", 0.6264, 0.6236, 0.3041], ["Ge", 0.8736, 0.8764, 0.3041], ["Ge", 0.0014, 0.9986, 0.2597], ["Ge", 0.2486, 0.2514, 0.2597], ["Ge", 0.0014, 0.4986, 0.2597], ["Ge", 0.2486, 0.7514, 0.2597], ["Ge", 0.5014, 0.9986, 0.2597], ["Ge", 0.7486, 0.2514, 0.2597], ["Ge", 0.5014, 0.4986, 0.2597], ["Ge", 0.7486, 0.7514, 0.2597], ["Ge", 0.3736, 0.1236, 0.2162], ["Ge", 0.3736, 0.6236, 0.2162], ["Ge", 0.8736, 0.1236, 0.2162], ["Ge", 0.8736, 0.6236, 0.2162], ["Si", 0.1264, 0.3764, 0.2162], ["Si", 0.1264, 0.8764, 0.2162], ["Si", 0.6264, 0.3764, 0.2162], ["Si", 0.6264, 0.8764, 0.2162], ["Si", 0.2486, 0.9986, 0.1737], ["Si", 0.2486, 0.4986, 0.1737], ["Si", 0.7486, 0.9986, 0.1737], ["Si", 0.7486, 0.4986, 0.1737], ["Ge", 0.0014, 0.2514, 0.1737], ["Ge", 0.0014, 0.7514, 0.1737], ["Ge", 0.5014, 0.2514, 0.1737], ["Ge", 0.5014, 0.7514, 0.1737], ["Ge", 0.1264, 0.1236, 0.1303], ["Ge", 0.3736, 0.3764, 0.1303], ["Ge", 0.1264, 0.6236, 0.1303], ["Ge", 0.3736, 0.8764, 0.1303], ["Ge", 0.6264, 0.1236, 0.1303], ["Ge", 0.8736, 0.3764, 0.1303], ["Ge", 0.6264, 0.6236, 0.1303], ["Ge", 0.8736, 0.8764, 0.1303], ["Ge", 0.0007, 0.002, 0.0833], ["Ge", 0.249, 0.2545, 0.0834], ["Ge", 0.9991, 0.501, 0.0854], ["Ge", 0.2518, 0.7528, 0.0853], ["Ge", 0.5031, 0.0007, 0.0843], ["Ge", 0.7541, 0.2479, 0.0834], ["Ge", 0.5043, 0.4994, 0.0828], ["Ge", 0.7479, 0.7547, 0.0831], ["Ge", 0.3819, 0.132, 0.0404], ["Ge", 0.3757, 0.6286, 0.0395], ["Ge", 0.8715, 0.1164, 0.0347], ["Ge", 0.8775, 0.6289, 0.0408], ["Si", 0.1284, 0.3881, 0.0405], ["Si", 0.1358, 0.8853, 0.0422], ["Si", 0.6431, 0.3835, 0.0401], ["Si", 0.6338, 0.8875, 0.0378], ["Si", 0.2727, 0.9924, 0.999], ["Si", 0.2256, 0.5359, 0.9979], ["Si", 0.7291, 0.0179, 0.986], ["Si", 0.7735, 0.4967, 0.9951], ["Ge", 0.9901, 0.2713, 0.9962], ["Ge", 0.0223, 0.7472, 0.0004], ["Ge", 0.5331, 0.2433, 0.9982], ["Ge", 0.4891, 0.7777, 0.9963], ["O", 0.4052, 0.7764, 0.7889], ["O", 0.8681, 0.7729, 0.4739], ["O", 0.3835, 0.0392, 0.7874], ["O", 0.2731, 0.5448, 0.8719], ["O", 0.0155, 0.2557, 0.941], ["O", 0.6522, 0.6138, 0.7692], ["O", 0.6667, 0.1465, 0.6673], ["O", 0.789, 0.021, 0.8527], ["O", 0.0313, 0.0081, 0.8712], ["O", 0.1497, 0.6246, 0.4544], ["Sc", 0.2191, 0.2994, 0.7673], ["Sc", 0.7408, 0.9872, 0.7808], ["O", 0.3907, 0.3247, 0.7705], ["O", 0.4647, 0.2222, 0.8466], ["Sc", 0.2172, 0.9137, 0.6666], ["Sc", 0.1312, 0.1764, 0.8811], ["O", 0.3089, 0.0654, 0.5504], ["O", 0.704, 0.5366, 0.6968], ["Sc", 0.2297, 0.7547, 0.7626], ["Al", 0.8062, 0.9712, 0.5885], ["Al", 0.9448, 0.2131, 0.643], ["O", 0.8354, 0.4252, 0.8914], ["O", 0.0549, 0.6829, 0.7487], ["O", 0.0344, 0.1966, 0.5339], ["O", 0.1228, 0.45, 0.7559], ["O", 0.1305, 0.6373, 0.9828], ["O", 0.3599, 0.2684, 0.6104], ["O", 0.8555, 0.7067, 0.6821], ["Sc", 0.3625, 0.9358, 0.9187], ["O", 0.2979, 0.7307, 0.5533], ["O", 0.3399, 0.8136, 0.6342], ["Sc", 0.9839, 0.0438, 0.7289], ["Sc", 0.0201, 0.7341, 0.6904], ["O", 0.4949, 0.063, 0.605], ["Sc", 0.3292, 0.8939, 0.5205], ["Al", 0.9499, 0.3957, 0.9247], ["O", 0.5252, 0.7706, 0.9422], ["O", 0.5934, 0.9018, 0.823], ["O", 0.1242, 0.1265, 0.4444], ["Sc", 0.8625, 0.1622, 0.518], ["O", 0.2425, 0.0421, 0.9532], ["O", 0.4446, 0.4939, 0.5529], ["O", 0.8117, 0.2872, 0.474], ["O", 0.0537, 0.7134, 0.5412], ["O", 0.0607, 0.9108, 0.696], ["O", 0.6416, 0.1284, 0.4512], ["Al", 0.2373, 0.7214, 0.6038], ["Sc", 0.4192, 0.1999, 0.9062], ["O", 0.2495, 0.3699, 0.696], ["O", 0.9695, 0.2332, 0.8495], ["Sc", 0.5826, 0.1353, 0.7224], ["O", 0.0497, 0.5486, 0.6765], ["O", 0.2498, 0.067, 0.6409], ["Sc", 0.0326, 0.3415, 0.5725], ["O", 0.2987, 0.8977, 0.7203], ["Sc", 0.0946, 0.6063, 0.8605], ["O", 0.2872, 0.4742, 0.9592], ["O", 0.4566, 0.2187, 0.6867], ["O", 0.5057, 0.0311, 0.9067], ["O", 0.1981, 0.7012, 0.8198], ["Sc", 0.8358, 0.4421, 0.5105], ["Al", 0.4843, 0.9125, 0.7824], ["O", 0.2828, 0.5851, 0.6242], ["O", 0.0265, 0.7684, 0.8717], ["O", 0.1968, 0.1371, 0.733], ["Sc", 0.4415, 0.3768, 0.7122], ["O", 0.3051, 0.8166, 0.8798], ["O", 0.8741, 0.4842, 0.7426], ["O", 0.763, 0.968, 0.9404], ["O", 0.9557, 0.5132, 0.5548], ["O", 0.5738, 0.96, 0.74], ["O", 0.9324, 0.0198, 0.4805], ["O", 0.8844, 0.4072, 0.9771], ["O", 0.7422, 0.0528, 0.5475], ["Sc", 0.1883, 0.2141, 0.6724], ["O", 0.2054, 0.2063, 0.8191], ["Sc", 0.6223, 0.5612, 0.6427], ["Al", 0.7638, 0.0276, 0.664], ["Al", 0.1734, 0.506, 0.7068], ["O", 0.2734, 0.2548, 0.4828], ["O", 0.2721, 0.6292, 0.7146], ["Al", 0.3436, 0.1357, 0.8288], ["O", 0.873, 0.0777, 0.6252], ["O", 0.53, 0.4187, 0.4778], ["O", 0.6386, 0.1294, 0.9823], ["Sc", 0.3953, 0.6608, 0.6715], ["Sc", 0.4705, 0.6782, 0.5491], ["O", 0.8141, 0.0045, 0.7138], ["Sc", 0.9456, 0.6875, 0.5907], ["O", 0.8778, 0.3533, 0.6344], ["Sc", 0.8715, 0.3857, 0.8364], ["O", 0.4663, 0.4998, 0.667], ["O", 0.5483, 0.6466, 0.8596], ["O", 0.7192, 0.3993, 0.8049], ["O", 0.988, 0.4793, 0.476], ["Sc", 0.6542, 0.9548, 0.8834], ["O", 0.1533, 0.936, 0.5057], ["O", 0.5546, 0.2443, 0.5465], ["O", 0.9182, 0.0562, 0.7857], ["O", 0.7055, 0.565, 0.9588], ["O", 0.804, 0.5649, 0.6155], ["Sc", 0.9101, 0.8683, 0.9031], ["Sc", 0.5713, 0.2971, 0.7993], ["Al", 0.2561, 0.0089, 0.7562], ["O", 0.7059, 0.9214, 0.6274], ["O", 0.1798, 0.4361, 0.5558], ["Sc", 0.1034, 0.5603, 0.5194], ["Al", 0.9256, 0.0857, 0.8388], ["Sc", 0.3697, 0.6819, 0.847], ["O", 0.8921, 0.8546, 0.5689], ["O", 0.467, 0.0059, 0.4878], ["Al", 0.7119, 0.4726, 0.7524], ["O", 0.3516, 0.7859, 0.4711], ["O", 0.3698, 0.8868, 0.984], ["Al", 0.343, 0.114, 0.6003], ["Al", 0.5541, 0.3956, 0.5316], ["O", 0.076, 0.4727, 0.9067], ["O", 0.6474, 0.1506, 0.7803], ["O", 0.6919, 0.4712, 0.5431], ["O", 0.7443, 0.7824, 0.8817], ["O", 0.5414, 0.6811, 0.6024], ["Sc", 0.8737, 0.5089, 0.6761], ["Sc", 0.5327, 0.8566, 0.6192], ["Sc", 0.638, 0.6639, 0.9127], ["O", 0.9797, 0.5265, 0.8211], ["O", 0.5634, 0.7374, 0.6773], ["O", 0.0057, 0.1854, 0.6914], ["O", 0.285, 0.0584, 0.8728], ["Sc", 0.1777, 0.1207, 0.5106], ["O", 0.9646, 0.8127, 0.9559], ["O", 0.7632, 0.812, 0.7723], ["O", 0.4904, 0.2927, 0.9495], ["Sc", 0.5453, 0.2345, 0.6308], ["O", 0.0967, 0.7599, 0.626], ["Al", 0.0003, 0.5448, 0.7678], ["Sc", 0.7033, 0.7214, 0.7198], ["Sc", 0.6685, 0.7288, 0.8176], ["O", 0.6048, 0.3552, 0.7378], ["Sc", 0.3237, 0.4374, 0.5932], ["Sc", 0.553, 0.0707, 0.5423], ["Sc", 0.9838, 0.8579, 0.5129], ["Al", 0.7742, 0.4136, 0.5941], ["O", 0.0864, 0.2483, 0.6203], ["O", 0.6352, 0.3859, 0.6186], ["O", 0.2586, 0.2894, 0.9004], ["O", 0.1634, 0.9216, 0.7874], ["O", 0.6652, 0.6174, 0.4571], ["O", 0.8486, 0.3117, 0.5557], ["Al", 0.2333, 0.441, 0.9102], ["O", 0.4994, 0.8657, 0.5549], ["Sc", 0.1557, 0.8775, 0.8482]]}, "structure_after_r2scan": {"lattice_angstrom": [[11.229, 0.0, 0.0], [0.0, 11.229, 0.0], [0.0, 0.0, 32.315]], "sites_fractional": [["Ge", 0.9936, 0.017, 0.4336], ["Ge", 0.2277, 0.2314, 0.4352], ["Ge", 0.0208, 0.5207, 0.4294], ["Ge", 0.2426, 0.7234, 0.4374], ["Ge", 0.5117, 0.0195, 0.4399], ["Ge", 0.7236, 0.2295, 0.4293], ["Ge", 0.5388, 0.5086, 0.4363], ["Ge", 0.7472, 0.7262, 0.4366], ["Ge", 0.372, 0.1207, 0.3928], ["Ge", 0.3804, 0.6141, 0.3937], ["Ge", 0.8658, 0.122, 0.3867], ["Ge", 0.8742, 0.6246, 0.3875], ["Si", 0.1303, 0.3755, 0.3907], ["Si", 0.1233, 0.8712, 0.3968], ["Si", 0.6282, 0.3771, 0.3877], ["Si", 0.6249, 0.8724, 0.3976], ["Si", 0.246, 0.9948, 0.3502], ["Si", 0.2531, 0.4972, 0.3481], ["Si", 0.742, 0.9909, 0.3483], ["Si", 0.7519, 0.497, 0.346], ["Ge", 0.0003, 0.253, 0.3477], ["Ge", 0.0044, 0.7549, 0.3481], ["Ge", 0.4969, 0.2497, 0.3481], ["Ge", 0.5014, 0.7514, 0.3505], ["Ge", 0.1264, 0.1236, 0.3041], ["Ge", 0.3736, 0.3764, 0.3041], ["Ge", 0.1264, 0.6236, 0.3041], ["Ge", 0.3736, 0.8764, 0.3041], ["Ge", 0.6264, 0.1236, 0.3041], ["Ge", 0.8736, 0.3764, 0.3041], ["Ge", 0.6264, 0.6236, 0.3041], ["Ge", 0.8736, 0.8764, 0.3041], ["Ge", 0.0014, 0.9986, 0.2597], ["Ge", 0.2486, 0.2514, 0.2597], ["Ge", 0.0014, 0.4986, 0.2597], ["Ge", 0.2486, 0.7514, 0.2597], ["Ge", 0.5014, 0.9986, 0.2597], ["Ge", 0.7486, 0.2514, 0.2597], ["Ge", 0.5014, 0.4986, 0.2597], ["Ge", 0.7486, 0.7514, 0.2597], ["Ge", 0.3736, 0.1236, 0.2162], ["Ge", 0.3736, 0.6236, 0.2162], ["Ge", 0.8736, 0.1236, 0.2162], ["Ge", 0.8736, 0.6236, 0.2162], ["Si", 0.1264, 0.3764, 0.2162], ["Si", 0.1264, 0.8764, 0.2162], ["Si", 0.6264, 0.3764, 0.2162], ["Si", 0.6264, 0.8764, 0.2162], ["Si", 0.2486, 0.9986, 0.1737], ["Si", 0.2486, 0.4986, 0.1737], ["Si", 0.7486, 0.9986, 0.1737], ["Si", 0.7486, 0.4986, 0.1737], ["Ge", 0.0014, 0.2514, 0.1737], ["Ge", 0.0014, 0.7514, 0.1737], ["Ge", 0.5014, 0.2514, 0.1737], ["Ge", 0.5014, 0.7514, 0.1737], ["Ge", 0.1264, 0.1236, 0.1303], ["Ge", 0.3736, 0.3764, 0.1303], ["Ge", 0.1264, 0.6236, 0.1303], ["Ge", 0.3736, 0.8764, 0.1303], ["Ge", 0.6264, 0.1236, 0.1303], ["Ge", 0.8736, 0.3764, 0.1303], ["Ge", 0.6264, 0.6236, 0.1303], ["Ge", 0.8736, 0.8764, 0.1303], ["Ge", 0.9971, 0.0037, 0.0845], ["Ge", 0.2451, 0.2561, 0.0848], ["Ge", 0.9966, 0.5015, 0.086], ["Ge", 0.2498, 0.753, 0.0856], ["Ge", 0.5018, 0.9999, 0.0861], ["Ge", 0.7508, 0.2477, 0.0842], ["Ge", 0.5005, 0.4998, 0.0842], ["Ge", 0.7458, 0.7547, 0.0845], ["Ge", 0.378, 0.1308, 0.0442], ["Ge", 0.3689, 0.6224, 0.0399], ["Ge", 0.8634, 0.1127, 0.0355], ["Ge", 0.8717, 0.6283, 0.0421], ["Si", 0.1218, 0.3853, 0.0407], ["Si", 0.1288, 0.8856, 0.0436], ["Si", 0.6329, 0.38, 0.0418], ["Si", 0.6261, 0.8827, 0.0395], ["Si", 0.2709, 0.993, 0.0036], ["Si", 0.2149, 0.5334, 0.9986], ["Si", 0.7152, 0.0137, 0.9891], ["Si", 0.7615, 0.4951, 0.9991], ["Ge", 0.9768, 0.2697, 0.9988], ["Ge", 0.0136, 0.749, 0.0025], ["Ge", 0.522, 0.2391, 0.0009], ["Ge", 0.4785, 0.7744, 0.9995], ["O", 0.3702, 0.7649, 0.7931], ["O", 0.8425, 0.7671, 0.4766], ["O", 0.3467, 0.0266, 0.7922], ["O", 0.2396, 0.5291, 0.8718], ["O", 0.9895, 0.2465, 0.9437], ["O", 0.6128, 0.5995, 0.7729], ["O", 0.6293, 0.1364, 0.6714], ["O", 0.7586, 0.0062, 0.8557], ["O", 0.998, 0.9971, 0.8743], ["O", 0.1297, 0.6167, 0.4576], ["Sc", 0.1807, 0.2857, 0.7706], ["Sc", 0.7046, 0.9754, 0.7833], ["O", 0.3524, 0.3109, 0.7756], ["O", 0.4277, 0.2086, 0.8526], ["Sc", 0.1852, 0.9054, 0.6715], ["Sc", 0.0969, 0.1666, 0.8828], ["O", 0.2782, 0.0571, 0.5531], ["O", 0.6634, 0.5215, 0.7001], ["Sc", 0.1911, 0.7444, 0.7658], ["Al", 0.7683, 0.9638, 0.5905], ["Al", 0.9069, 0.203, 0.6455], ["O", 0.803, 0.4113, 0.8956], ["O", 0.017, 0.6707, 0.7529], ["O", 0.0022, 0.1873, 0.5373], ["O", 0.0853, 0.4389, 0.7617], ["O", 0.122, 0.6385, 0.9862], ["O", 0.3219, 0.2593, 0.6144], ["O", 0.8163, 0.6908, 0.6878], ["Sc", 0.3377, 0.9211, 0.9217], ["O", 0.2549, 0.7191, 0.5579], ["O", 0.2965, 0.7984, 0.6386], ["Sc", 0.9466, 0.0295, 0.7308], ["Sc", 0.9818, 0.7174, 0.6934], ["O", 0.4599, 0.0582, 0.608], ["Sc", 0.2958, 0.8847, 0.5244], ["Al", 0.9218, 0.3852, 0.927], ["O", 0.507, 0.7612, 0.9454], ["O", 0.5577, 0.89, 0.8271], ["O", 0.1077, 0.1224, 0.4471], ["Sc", 0.8305, 0.1556, 0.5194], ["O", 0.2465, 0.0501, 0.9583], ["O", 0.4072, 0.4838, 0.5538], ["O", 0.789, 0.2837, 0.476], ["O", 0.0172, 0.7078, 0.5428], ["O", 0.0277, 0.894, 0.6997], ["O", 0.6259, 0.1253, 0.4541], ["Al", 0.1948, 0.7053, 0.6079], ["Sc", 0.3807, 0.1833, 0.913], ["O", 0.2109, 0.3555, 0.7024], ["O", 0.9339, 0.2211, 0.853], ["Sc", 0.5455, 0.1254, 0.7264], ["O", 0.0098, 0.5309, 0.6828], ["O", 0.2151, 0.0576, 0.6442], ["Sc", 0.995, 0.3336, 0.5747], ["O", 0.2643, 0.8872, 0.7253], ["Sc", 0.0601, 0.594, 0.8623], ["O", 0.2692, 0.4731, 0.9584], ["O", 0.4183, 0.2065, 0.6913], ["O", 0.4778, 0.0173, 0.9107], ["O", 0.1632, 0.6925, 0.8234], ["Sc", 0.801, 0.44, 0.5112], ["Al", 0.4482, 0.901, 0.7861], ["O", 0.2446, 0.5693, 0.6277], ["O", 0.9955, 0.756, 0.8759], ["O", 0.1581, 0.1235, 0.7364], ["Sc", 0.4025, 0.364, 0.7167], ["O", 0.2734, 0.8009, 0.8843], ["O", 0.8336, 0.4683, 0.7471], ["O", 0.7422, 0.9589, 0.9438], ["O", 0.9184, 0.508, 0.5563], ["O", 0.5369, 0.9495, 0.744], ["O", 0.9101, 0.0168, 0.4814], ["O", 0.8701, 0.4037, 0.981], ["O", 0.7072, 0.0484, 0.5499], ["Sc", 0.1499, 0.2038, 0.6751], ["O", 0.1707, 0.1926, 0.8233], ["Sc", 0.5834, 0.5477, 0.6445], ["Al", 0.7248, 0.0166, 0.6665], ["Al", 0.1352, 0.4922, 0.7121], ["O", 0.251, 0.2483, 0.4877], ["O", 0.2343, 0.6157, 0.7185], ["Al", 0.3092, 0.1229, 0.8335], ["O", 0.8347, 0.0676, 0.6283], ["O", 0.5048, 0.4196, 0.4783], ["O", 0.6283, 0.1271, 0.9855], ["Sc", 0.3563, 0.645, 0.6743], ["Sc", 0.4251, 0.6673, 0.55], ["O", 0.7765, 0.9912, 0.7162], ["Sc", 0.9059, 0.6782, 0.5905], ["O", 0.8377, 0.3415, 0.637], ["Sc", 0.8327, 0.3733, 0.8395], ["O", 0.4294, 0.485, 0.6712], ["O", 0.5151, 0.6368, 0.8637], ["O", 0.6781, 0.3876, 0.81], ["O", 0.9583, 0.4768, 0.4774], ["Sc", 0.624, 0.9406, 0.8863], ["O", 0.1247, 0.9295, 0.5082], ["O", 0.5166, 0.239, 0.5469], ["O", 0.8825, 0.0447, 0.7881], ["O", 0.6916, 0.5639, 0.9633], ["O", 0.7652, 0.5534, 0.6188], ["Sc", 0.8817, 0.8604, 0.9059], ["Sc", 0.5311, 0.2833, 0.8043], ["Al", 0.2193, 0.9983, 0.7606], ["O", 0.6672, 0.9116, 0.6293], ["O", 0.1417, 0.4286, 0.5584], ["Sc", 0.0701, 0.5552, 0.5214], ["Al", 0.8927, 0.073, 0.841], ["Sc", 0.3364, 0.6684, 0.8494], ["O", 0.856, 0.8489, 0.5707], ["O", 0.4465, 0.9965, 0.4891], ["Al", 0.6719, 0.4581, 0.7561], ["O", 0.3307, 0.7591, 0.4804], ["O", 0.357, 0.8801, 0.9883], ["Al", 0.3079, 0.1054, 0.6033], ["Al", 0.5193, 0.3896, 0.5319], ["O", 0.0468, 0.4652, 0.9105], ["O", 0.6092, 0.1374, 0.785], ["O", 0.6574, 0.4619, 0.5457], ["O", 0.7141, 0.7705, 0.885], ["O", 0.4996, 0.6665, 0.6041], ["Sc", 0.8328, 0.495, 0.6792], ["Sc", 0.4948, 0.8402, 0.6214], ["Sc", 0.6128, 0.6497, 0.9152], ["O", 0.9384, 0.5164, 0.8249], ["O", 0.5241, 0.7235, 0.6794], ["O", 0.9687, 0.1724, 0.6938], ["O", 0.2502, 0.0432, 0.8772], ["Sc", 0.1471, 0.1153, 0.5129], ["O", 0.9504, 0.8146, 0.959], ["O", 0.7224, 0.7993, 0.7751], ["O", 0.4642, 0.2794, 0.9532], ["Sc", 0.5077, 0.2249, 0.6351], ["O", 0.0499, 0.734, 0.6282], ["Al", 0.9599, 0.5324, 0.7711], ["Sc", 0.6628, 0.7059, 0.7227], ["Sc", 0.6312, 0.7158, 0.8202], ["O", 0.5655, 0.3404, 0.7427], ["Sc", 0.2869, 0.4258, 0.5942], ["Sc", 0.5173, 0.0677, 0.5444], ["Sc", 0.9528, 0.8542, 0.5148], ["Al", 0.7365, 0.4035, 0.5954], ["O", 0.0487, 0.2421, 0.6236], ["O", 0.5984, 0.3739, 0.621], ["O", 0.2238, 0.2775, 0.9051], ["O", 0.1273, 0.9106, 0.7917], ["O", 0.6552, 0.6058, 0.4579], ["O", 0.8145, 0.305, 0.5571], ["Al", 0.2037, 0.431, 0.9118], ["O", 0.4556, 0.854, 0.5591], ["Sc", 0.1251, 0.8647, 0.8521]]}, "definitions": "The barrier for holes is the channel's valence edge less the insulator's, and that for electrons is the insulator's conduction edge less the channel's. By our own rule, the glass's valence edge passes over one filled level for every 20 anions, which in oxides usually puts it 0.2 to 0.7 eV under the highest, and with nitrogen can put it further. Its conduction edge passes over up to as many empty levels that are spread over fewer than ten atoms.", "run_times": ["r²SCAN and HSE06 on the channel's crystal in our DFT code (8 atoms): 227 s on 16 vCPUs (AMD EPYC).", "melt, quench and vibrations of the glass with PET-MAD, 6 runs (110 atoms): 3,512 to 3,776 s each on 4 vCPUs (AMD EPYC).", "r²SCAN relaxation of the glass in our DFT code, 6 runs (110 atoms): 151 to 468 s each on 16 vCPUs (AMD EPYC).", "levels of the glass in our DFT code, once with HSE06 and twice with dielectric-dependent PBE0, 6 runs (110 atoms): 297 to 659 s each on 16 vCPUs (AMD EPYC, Intel Xeon).", "melt and quench of the insulator on the channel with PET-MAD, 10 runs (239 atoms): 476 to 1,317 s each on 16 vCPUs (AMD EPYC, Intel Xeon).", "r²SCAN relaxation of the stack in our DFT code, 10 runs (239 atoms): 188 to 323 s each on 16 vCPUs (AMD EPYC, Intel Xeon)."]}